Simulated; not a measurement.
{"subject": "Diffusion of Cu as an interstitial, at charge +2, along the (101) twin boundary of HfO2 (monoclinic)", "series": ["Interstitials diffusing along the (101) twin boundary of HfO2 (monoclinic), in which the moving element or its charge changes", "Diffusion of Cu as an interstitial, at charge +2, along grain boundaries of HfO2 (monoclinic), in which the boundary changes"], "method": "Plane-wave PAW r²SCAN, at a cutoff of 540 eV, with no spin–orbit coupling, zero-point energy, tunnelling or entropy. The periodic cell has 240 sites and one defect, 9.5 Å from its images. Its size is fixed, as are the atoms at its second boundary, 16.9 Å away. The perfect crystal's cell has 240 sites, and meshes that are about as dense. A learned potential proposed the defect's forms and the hops between them, some of several atoms at once, within about 4.5 Å of the boundary. An optimiser of ours then relaxed on r²SCAN's forces the forms that might be lowest, and the forms and saddles of the lowest routes, aiming at 0.03 eV/Å, on 2 k-points and with a Gaussian smearing of 0.01 eV. Hops in which atoms pass from site to site in a ring round the cell were left out. Each relaxed hop was traced from end to end, in steps that move no atom by more than about 0.7 Å, so a short one may have no points but its ends and its top. No frequencies were calculated. Each energy is a single point on 2 k-points, with a search for lower electronic states, extrapolated from a smearing of 0.01 eV. In the hybrids that search is the program's lighter one. The other methods are such single points on r²SCAN's deciding structures, on 2 k-points, scaled to their own volume of HfO2: HSE06 (510 eV, lengths × 1), DD-PBE0 (510 eV, lengths × 1.001) and PBEsol (510 eV, lengths × 0.9974). Lengths, charges and moments are r²SCAN's. DD-PBE0 is a dielectric-dependent hybrid, whose share of exact exchange, 0.22, is one over r²SCAN's electronic permittivity of the host. The cell's charge is fixed, on a uniform background, with no correction for its images. Levels are means over the k-points, counted from the perfect crystal's valence edge. One with little share near the defect is the host's. The cell's charge bends the bands, and so shifts them by tenths of an eV or more. A route is a chain of hops that carries Cu on without end, at least partly along the named direction, and its migration barrier is its highest point over that defect's lowest form. Each migration barrier counts from the lowest state in its own cell, so where the boundary binds the mover it can have a higher one than the crystal and still carry more.", "known_errors": "In random cases with a gap, a second search, twice as hard and on another potential, changed the easiest direction's value by 0.14 eV on average (10% of the mean value), and by over 0.1 eV in 2 of 12, and the other direction's by 0.05 eV on average (3% of the mean value), and by over 0.1 eV in 1 of 10. In tests, mostly of metals' grain boundaries, a new search in a cell of about twice the area changed the easiest direction's value by 0.15 eV on average (8% of the mean value), and by over 0.1 eV in 7 of 12, and the other direction's by 0.13 eV on average (6% of the mean value), and by over 0.1 eV in 3 of 11. One ordered boundary or interface at 0 K isn't a real one, which is more disordered and has many routes.", "lab_check": "This sort missed its lab check, of migration barriers in oxides. The mean error of r²SCAN was 2.69 eV for 6 measured activation energies, none in HfO₂ (75% of their size, with all of ours too low). Differences between movers in one oxide were off by 2.33 eV, or 166% of their measured size. A measured one can include the cost of forming the defect, which a migration barrier doesn't.", "clean_boundary": {"method": "r²SCAN", "crystal": "monoclinic", "disorientation_deg": 180.0, "energy_J_m2": 0.624, "excess_volume_A": 0.1, "roomiest_hole_radius_A": 2.08, "roomiest_hole_radius_in_the_bulk_A": 2.03, "repeat_in_coincidence_cells": 1, "found_by": "A search of 1,187 trials on interatomic potentials, ranked by the learned PET-MAD, varied the grains' slide, the boundary's number of atoms and its repeat, at the crystal's composition. r²SCAN relaxed the lowest candidates, and this is the lowest of those that ended soundly, or the simplest that ties with it."}, "gap_of_the_perfect_crystal_eV": {"r²SCAN": 4.59, "HSE06": 5.68, "DD-PBE0": 6.15, "PBEsol": 4.0}, "in_the_perfect_crystal": [{"defect": "Cu as an interstitial", "searched": {"PET-MAD": {"starts": 68, "forms": 1, "paths": 29}, "r²SCAN": {"forms": 3, "paths": 1, "further_tops_looked_at": 10}}, "forms": [{"form": "A", "Cu": {"neighbours_A": {"O": [1.91, 1.91, 1.91, 1.91]}, "next_atom_beyond_those_A": 2.55, "Voronoi_volume_A3": 9.3, "Bader_charge_e": 1.05, "moment_muB": 0.57}, "levels": {"r²SCAN": {"highest_filled": {"eV": 0.52, "share_near_the_defect": 0.85}, "lowest_empty": {"eV": 2.23, "share_near_the_defect": 0.93}, "cell_moment_muB": 1.0}, "HSE06": {"highest_filled": {"eV": 0.16, "share_near_the_defect": 0.64}, "lowest_empty": {"eV": 3.92, "share_near_the_defect": 0.92}, "cell_moment_muB": 1.0}}, "over_the_lowest_form_eV": {"r²SCAN": 0.0}}], "main_hops": [{"hop": 1, "between_forms": ["A", "A"], "atoms_that_move_A": [["Cu", 3.7]], "Cu_at_the_top": {"neighbours_A": {"O": [1.81, 1.85, 1.87, 1.9]}, "next_atom_beyond_those_A": 2.39, "Voronoi_volume_A3": 9.3, "Bader_charge_e": 0.95, "moment_muB": 0.49}, "levels": {"r²SCAN": {"highest_filled": {"eV": 0.01, "share_near_the_defect": 0.24}, "lowest_empty": {"eV": 0.67, "share_near_the_defect": 0.91}, "cell_moment_muB": 1.0}, "HSE06": {"highest_filled": {"eV": 0.01, "share_near_the_defect": 0.03}, "lowest_empty": {"eV": 2.05, "share_near_the_defect": 0.95}, "cell_moment_muB": 1.0}}, "top_over_its_two_ends_eV": {"r²SCAN": [3.18, 3.18]}, "top_over_the_lowest_form_eV": {"r²SCAN": 3.18}}], "lowest_route_in_any_direction": {"hops_in_a_repeat": 2, "repeat_A": 7.41, "highest_hop": 1, "migration_barrier_eV": {"r²SCAN": 3.18, "HSE06": 3.34, "DD-PBE0": 3.29, "PBEsol": 2.93}}}], "at_the_boundary": [{"defect": "Cu as an interstitial", "searched": {"PET-MAD": {"starts": 187, "forms": 18, "paths": 183}, "r²SCAN": {"forms": 16, "paths": 3, "further_tops_looked_at": 21}}, "forms": [{"form": "A", "Cu": {"height_A": 1.67, "neighbours_A": {"O": [1.88, 1.91, 2.08, 2.08, 2.23]}, "next_atom_beyond_those_A": 2.74, "Voronoi_volume_A3": 9.5, "Bader_charge_e": 1.07, "moment_muB": 0.6}, "levels": {"r²SCAN": {"highest_filled": {"eV": 0.18, "share_near_the_defect": 0.0}, "lowest_empty": {"eV": 1.07, "share_near_the_defect": 0.93}, "cell_moment_muB": 1.0}, "HSE06": {"highest_filled": {"eV": 0.2, "share_near_the_defect": 0.0}, "lowest_empty": {"eV": 2.65, "share_near_the_defect": 0.94}, "cell_moment_muB": 1.0}}, "over_the_lowest_form_eV": {"r²SCAN": 0.0}}, {"form": "B", "Cu": {"height_A": 0.81, "neighbours_A": {"O": [1.9, 1.94, 1.95, 1.96]}, "next_atom_beyond_those_A": 2.57, "Voronoi_volume_A3": 9.7, "Bader_charge_e": 1.02, "moment_muB": 0.56}, "levels": {"r²SCAN": {"highest_filled": {"eV": 0.17, "share_near_the_defect": 0.0}, "lowest_empty": {"eV": 1.18, "share_near_the_defect": 0.93}, "cell_moment_muB": 1.0}}, "over_the_lowest_form_eV": {"r²SCAN": 0.39}}, {"form": "C", "Cu": {"height_A": 0.06, "neighbours_A": {"O": [1.89, 1.89, 1.95, 1.99, 2.09]}, "next_atom_beyond_those_A": 2.47, "Voronoi_volume_A3": 8.8, "Bader_charge_e": 1.0, "moment_muB": 0.53}, "levels": {"r²SCAN": {"highest_filled": {"eV": 0.18, "share_near_the_defect": 0.0}, "lowest_empty": {"eV": 1.26, "share_near_the_defect": 0.9}, "cell_moment_muB": 1.0}}, "over_the_lowest_form_eV": {"r²SCAN": 1.38}}], "main_hops": [{"hop": 1, "between_forms": ["B", "C"], "atoms_that_move_A": [["Cu", 1.34]], "Cu_at_the_top": {"height_A": 0.07, "neighbours_A": {"O": [1.87, 1.88, 2.04, 2.13, 2.22]}, "next_atom_beyond_those_A": 2.45, "Voronoi_volume_A3": 9.1, "Bader_charge_e": 0.98, "moment_muB": 0.52}, "levels": {"r²SCAN": {"highest_filled": {"eV": 0.17, "share_near_the_defect": 0.0}, "lowest_empty": {"eV": 0.89, "share_near_the_defect": 0.91}, "cell_moment_muB": 1.0}}, "top_over_its_two_ends_eV": {"r²SCAN": [1.07, 0.07]}, "top_over_the_lowest_form_eV": {"r²SCAN": 1.45}}, {"hop": 2, "between_forms": ["A", "C"], "atoms_that_move_A": [["Cu", 2.48]], "Cu_at_the_top": {"height_A": 0.47, "neighbours_A": {"O": [1.82, 1.84, 1.87]}, "next_atom_beyond_those_A": 2.44, "Voronoi_volume_A3": 10.6, "Bader_charge_e": 0.96, "moment_muB": 0.5}, "levels": {"r²SCAN": {"highest_filled": {"eV": 0.17, "share_near_the_defect": 0.0}, "lowest_empty": {"eV": 0.38, "share_near_the_defect": 0.93}, "cell_moment_muB": 1.0}}, "top_over_its_two_ends_eV": {"r²SCAN": [1.97, 0.59]}, "top_over_the_lowest_form_eV": {"r²SCAN": 1.97}}, {"hop": 3, "between_forms": ["A", "B"], "atoms_that_move_A": [["Cu", 3.75]], "Cu_at_the_top": {"height_A": 0.28, "neighbours_A": {"O": [1.77, 1.83, 1.92]}, "next_atom_beyond_those_A": 2.46, "Voronoi_volume_A3": 10.5, "Bader_charge_e": 0.93, "moment_muB": 0.49}, "levels": {"r²SCAN": {"highest_filled": {"eV": 0.18, "share_near_the_defect": 0.0}, "lowest_empty": {"eV": 0.57, "share_near_the_defect": 0.94}, "cell_moment_muB": 1.0}, "HSE06": {"highest_filled": {"eV": 0.2, "share_near_the_defect": 0.0}, "lowest_empty": {"eV": 1.94, "share_near_the_defect": 0.96}, "cell_moment_muB": 1.0}}, "top_over_its_two_ends_eV": {"r²SCAN": [2.2, 1.81]}, "top_over_the_lowest_form_eV": {"r²SCAN": 2.2}}], "lowest_route_along_[010]": {"hops_in_a_repeat": 6, "repeat_A": {"[010]": 10.36, "[-101]": 7.94}, "highest_hop": 3, "migration_barrier_eV": {"r²SCAN": 2.2, "HSE06": 2.4, "DD-PBE0": 2.35, "PBEsol": 1.97}}, "lowest_route_along_[-101]": {"hops_in_a_repeat": 6, "repeat_A": {"[010]": 10.36, "[-101]": 7.94}, "highest_hop": 3, "migration_barrier_eV": {"r²SCAN": 2.2, "HSE06": 2.4, "DD-PBE0": 2.35, "PBEsol": 1.97}}}], "result": {"in the perfect crystal": {"migration_barrier_eV": {"r²SCAN": 3.18, "HSE06": 3.34, "DD-PBE0": 3.29, "PBEsol": 2.93}}, "along [010]": {"migration_barrier_eV": {"r²SCAN": 2.2, "HSE06": 2.4, "DD-PBE0": 2.35, "PBEsol": 1.97}}, "along [-101]": {"migration_barrier_eV": {"r²SCAN": 2.2, "HSE06": 2.4, "DD-PBE0": 2.35, "PBEsol": 1.97}}, "easiest_direction_less_the_perfect_crystal_eV": {"r²SCAN": -0.98, "HSE06": -0.93, "DD-PBE0": -0.94, "PBEsol": -0.96}, "agreement": "The methods agree on the sign. In r²SCAN, HSE06, DD-PBE0 and PBEsol the migration barrier is lower along the boundary. They span 0.05 eV, or 5% of the largest. A charged cell gives no segregation energy, so this doesn't say whether the boundary carries more or less than the crystal. A barrier can be higher only because the defect is bound.", "log10_rates": {"about": "The common logarithm of (kT/h) exp(−E/kT), per second, with that migration barrier as E. The prefactor is assumed, and entropies and correlation are left out, so it may be off by a few powers of ten. It's for a defect that is already there.", "at_400_C": {"easiest direction": {"r²SCAN": -3.3, "HSE06": -4.8, "DD-PBE0": -4.4, "PBEsol": -1.6, "spread": 3.2}, "perfect crystal": {"r²SCAN": -10.7, "HSE06": -11.9, "DD-PBE0": -11.5, "PBEsol": -8.8, "spread": 3.1}}, "at_1000_C": {"easiest direction": {"r²SCAN": 4.7, "HSE06": 3.9, "DD-PBE0": 4.1, "PBEsol": 5.6, "spread": 1.7}, "perfect crystal": {"r²SCAN": 0.8, "HSE06": 0.2, "DD-PBE0": 0.4, "PBEsol": 1.8, "spread": 1.6}}}}, "structures": {"of": "Cu as an interstitial, at the boundary, relaxed in r²SCAN", "cell_A": [[5.1817, 7.9432, 0.0], [-5.1817, 7.9432, 0.0], [0.0, 0.0, 33.8204]], "boundary_at_z_A": 16.91, "symbols": "Hf O O O O Hf Hf O O O O Hf Hf O O O O Hf Hf O O O O Hf Hf O O O O Hf Hf O O O O Hf O O Hf Hf O O O O Hf Hf O O O O Hf Hf O O O O Hf Hf O O O O Hf Hf O O O O Hf Hf O O O O Hf Hf O O O O Hf Hf O O O O Hf Hf O O O O Hf Hf O O O O Hf Hf O O O O Hf Hf O O O O Hf Hf O O O O Hf Hf O O O O Hf Hf O O O O Hf Hf O O O O Hf Hf O O O O Hf Hf O O O O Hf Hf O O O O Hf Hf O O O O Hf Hf O O O O Hf Hf O O O O Hf Hf O O O O Hf Hf O O O O Hf Hf O O O O Hf Hf O O O O Hf Hf O O O O Hf Hf O O O O Hf Hf O O O O Hf Hf O O O O Hf Hf O O O O Hf Hf O O O O Hf Hf O O O O Hf Hf O O Cu", "lowest_form_A": [[2.46, 0.02, 0.13], [1.34, 6.0, 0.19], [4.13, 1.2, 0.31], [3.58, 6.89, 1.5], [1.24, 3.82, 1.57], [4.99, 5.44, 1.63], [0.19, 2.0, 1.74], [3.8, 3.7, 1.83], [1.56, 0.46, 1.91], [1.56, 4.44, 31.91], [3.8, 7.67, 31.99], [0.19, 5.97, 32.08], [4.99, 1.47, 32.19], [1.24, 7.79, 32.25], [3.58, 2.91, 32.32], [4.13, 5.17, 33.51], [1.34, 2.02, 33.63], [2.46, 3.99, 33.69], [2.46, 7.96, 0.13], [1.34, 13.94, 0.19], [4.13, 9.14, 0.31], [3.58, 14.83, 1.5], [1.24, 11.76, 1.57], [4.99, 13.39, 1.63], [0.19, 9.94, 1.74], [3.8, 11.64, 1.83], [1.56, 8.41, 1.91], [1.56, 12.38, 31.91], [3.8, 15.61, 31.99], [0.19, 13.91, 32.08], [4.99, 9.41, 32.19], [1.24, 15.74, 32.25], [3.58, 10.86, 32.32], [4.13, 13.11, 33.51], [1.34, 9.97, 33.63], [2.46, 11.93, 33.69], [4.18, 1.02, 3.14], [1.27, 5.88, 3.16], [2.81, 7.47, 3.35], [2.38, 4.05, 3.43], [3.92, 5.66, 3.66], [0.97, 2.58, 3.69], [3.53, 3.03, 4.8], [1.32, 7.92, 4.83], [4.96, 1.6, 5.01], [0.22, 6.1, 5.12], [3.84, 7.71, 5.33], [1.68, 4.7, 5.36], [4.28, 5.05, 6.5], [1.26, 2.04, 6.52], [2.82, 3.66, 6.69], [2.37, 0.22, 6.79], [3.92, 1.83, 7.01], [0.9, 6.78, 7.04], [3.48, 7.1, 8.18], [1.33, 4.11, 8.19], [4.97, 5.72, 8.38], [0.22, 2.28, 8.46], [3.86, 3.89, 8.7], [1.68, 0.88, 8.73], [4.29, 1.21, 9.85], [1.25, 6.16, 9.89], [2.81, 7.77, 10.05], [2.36, 4.36, 10.11], [3.91, 5.96, 10.39], [0.95, 2.92, 10.38], [3.56, 3.33, 11.51], [1.33, 0.25, 11.61], [4.99, 1.88, 11.71], [0.18, 6.38, 11.88], [3.88, 0.08, 12.08], [1.6, 4.95, 12.08], [4.19, 5.46, 13.26], [1.29, 2.39, 13.17], [2.81, 3.9, 13.3], [2.36, 0.48, 13.53], [3.95, 2.09, 13.73], [1.02, 6.91, 13.86], [3.46, 7.4, 15.24], [1.18, 4.38, 15.22], [5.07, 5.95, 15.24], [0.12, 2.61, 15.24], [3.66, 4.21, 15.24], [1.48, 1.18, 15.24], [1.03, 6.92, 16.6], [3.95, 2.1, 16.75], [2.37, 8.48, 16.99], [2.81, 3.91, 17.18], [4.2, 5.48, 17.22], [1.28, 2.41, 17.29], [1.61, 4.98, 18.39], [3.88, 0.1, 18.4], [0.18, 6.4, 18.6], [4.99, 1.91, 18.77], [1.33, 0.28, 18.86], [3.56, 3.35, 18.97], [0.94, 2.97, 20.08], [3.91, 5.99, 20.09], [2.36, 4.41, 20.36], [2.81, 7.81, 20.43], [1.25, 6.2, 20.58], [4.3, 1.23, 20.63], [1.69, 0.95, 21.73], [3.86, 3.94, 21.77], [0.22, 2.34, 22.01], [4.97, 5.78, 22.1], [1.34, 4.17, 22.27], [3.46, 7.13, 22.3], [0.88, 6.88, 23.42], [3.92, 1.89, 23.46], [2.37, 0.3, 23.68], [2.81, 3.73, 23.79], [1.26, 2.12, 23.94], [4.32, 5.08, 23.99], [1.72, 4.84, 25.09], [3.85, 7.79, 25.13], [0.22, 6.2, 25.36], [4.96, 1.69, 25.45], [1.33, 0.08, 25.62], [3.46, 3.05, 25.67], [0.88, 2.79, 26.77], [3.92, 5.76, 26.82], [2.37, 4.16, 27.03], [2.81, 7.59, 27.13], [1.26, 5.98, 27.3], [4.3, 1.02, 27.34], [1.69, 0.72, 28.46], [3.84, 3.71, 28.5], [0.22, 2.11, 28.7], [4.96, 5.54, 28.81], [1.32, 3.93, 28.99], [3.52, 6.97, 29.02], [0.96, 6.55, 30.14], [3.92, 1.67, 30.17], [2.38, 0.06, 30.38], [2.81, 3.49, 30.47], [1.27, 1.89, 30.66], [4.18, 4.97, 30.69], [4.18, 8.96, 3.14], [1.27, 13.82, 3.16], [2.81, 15.42, 3.35], [2.38, 11.99, 3.43], [3.92, 13.6, 3.66], [0.97, 10.52, 3.69], [3.53, 10.97, 4.81], [1.32, 15.87, 4.83], [4.96, 9.54, 5.01], [0.22, 14.05, 5.12], [3.84, 15.66, 5.33], [1.68, 12.65, 5.36], [4.28, 12.99, 6.5], [1.26, 9.98, 6.52], [2.82, 11.6, 6.69], [2.37, 8.17, 6.79], [3.92, 9.78, 7.02], [0.9, 14.72, 7.05], [3.47, 15.04, 8.18], [1.33, 12.05, 8.2], [4.96, 13.67, 8.37], [0.23, 10.22, 8.46], [3.86, 11.84, 8.71], [1.68, 8.82, 8.73], [4.28, 9.17, 9.86], [1.26, 14.1, 9.89], [2.8, 15.72, 10.06], [2.37, 12.29, 10.14], [3.91, 13.9, 10.4], [0.97, 10.84, 10.38], [3.56, 11.3, 11.57], [1.33, 8.17, 11.62], [4.99, 9.84, 11.72], [0.19, 14.34, 11.87], [3.87, 8.02, 12.07], [1.59, 12.88, 12.09], [4.1, 13.48, 13.27], [1.3, 10.3, 13.16], [2.76, 11.87, 13.38], [2.37, 8.47, 13.48], [3.93, 10.0, 13.76], [1.02, 14.87, 13.82], [3.48, 15.56, 15.24], [1.2, 12.2, 15.23], [4.71, 14.0, 15.24], [0.12, 10.47, 15.24], [3.73, 12.1, 15.24], [1.54, 9.11, 15.24], [1.02, 14.88, 16.66], [3.93, 10.01, 16.72], [2.36, 16.39, 16.94], [2.76, 11.89, 17.1], [4.11, 13.49, 17.2], [1.29, 10.32, 17.31], [1.6, 12.91, 18.39], [3.87, 8.04, 18.4], [0.19, 14.36, 18.6], [5.0, 9.87, 18.75], [1.33, 8.2, 18.85], [3.56, 11.31, 18.9], [0.96, 10.89, 20.08], [3.91, 13.93, 20.08], [2.37, 12.34, 20.33], [2.8, 15.76, 20.42], [1.26, 14.14, 20.57], [4.29, 9.2, 20.62], [1.69, 8.89, 21.74], [3.86, 11.89, 21.76], [0.23, 10.28, 22.01], [4.96, 13.72, 22.1], [1.34, 12.11, 22.27], [3.45, 15.07, 22.3], [0.88, 14.82, 23.42], [3.92, 9.84, 23.45], [2.37, 8.24, 23.68], [2.81, 11.68, 23.78], [1.26, 10.06, 23.94], [4.32, 13.03, 23.99], [1.72, 12.78, 25.09], [3.85, 15.74, 25.13], [0.22, 14.14, 25.36], [4.96, 9.63, 25.45], [1.33, 8.03, 25.62], [3.46, 10.99, 25.66], [0.88, 10.73, 26.77], [3.92, 13.7, 26.82], [2.37, 12.1, 27.03], [2.81, 15.53, 27.13], [1.26, 13.92, 27.3], [4.3, 8.97, 27.33], [1.69, 8.66, 28.46], [3.84, 11.66, 28.5], [0.22, 10.05, 28.7], [4.96, 13.49, 28.81], [1.32, 11.87, 28.99], [3.52, 14.91, 29.02], [0.96, 14.49, 30.14], [3.92, 9.62, 30.17], [2.38, 8.0, 30.38], [2.81, 11.43, 30.47], [1.27, 9.84, 30.66], [4.18, 12.92, 30.69], [2.27, 5.95, 15.24]], "top_of_the_easiest_route_A": [[2.46, 0.02, 0.13], [1.34, 6.0, 0.19], [4.13, 1.2, 0.31], [3.58, 6.89, 1.5], [1.24, 3.82, 1.57], [4.99, 5.44, 1.63], [0.19, 2.0, 1.74], [3.8, 3.7, 1.83], [1.56, 0.46, 1.91], [1.56, 4.44, 31.91], [3.8, 7.67, 31.99], [0.19, 5.97, 32.08], [4.99, 1.47, 32.19], [1.24, 7.79, 32.25], [3.58, 2.91, 32.32], [4.13, 5.17, 33.51], [1.34, 2.02, 33.63], [2.46, 3.99, 33.69], [2.46, 7.96, 0.13], [1.34, 13.94, 0.19], [4.13, 9.14, 0.31], [3.58, 14.83, 1.5], [1.24, 11.76, 1.57], [4.99, 13.39, 1.63], [0.19, 9.94, 1.74], [3.8, 11.64, 1.83], [1.56, 8.41, 1.91], [1.56, 12.38, 31.91], [3.8, 15.61, 31.99], [0.19, 13.91, 32.08], [4.99, 9.41, 32.19], [1.24, 15.74, 32.25], [3.58, 10.86, 32.32], [4.13, 13.11, 33.51], [1.34, 9.97, 33.63], [2.46, 11.93, 33.69], [4.19, 1.01, 3.14], [1.28, 5.87, 3.16], [2.82, 7.47, 3.35], [2.38, 4.04, 3.44], [3.94, 5.66, 3.66], [0.98, 2.58, 3.68], [3.54, 3.02, 4.8], [1.33, 7.92, 4.83], [4.98, 1.59, 5.01], [0.24, 6.1, 5.12], [3.86, 7.7, 5.32], [1.7, 4.7, 5.36], [4.32, 5.03, 6.49], [1.29, 2.03, 6.52], [2.84, 3.65, 6.69], [2.4, 0.21, 6.79], [3.95, 1.82, 7.0], [0.92, 6.78, 7.05], [3.51, 7.08, 8.16], [1.37, 4.09, 8.2], [5.0, 5.7, 8.36], [0.26, 2.27, 8.46], [3.89, 3.86, 8.7], [1.74, 0.89, 8.73], [4.36, 1.18, 9.84], [1.3, 6.14, 9.89], [2.86, 7.75, 10.04], [2.41, 4.32, 10.14], [3.97, 5.92, 10.36], [0.95, 2.94, 10.4], [3.51, 3.24, 11.54], [1.4, 0.28, 11.57], [5.03, 1.89, 11.71], [0.26, 6.38, 11.85], [3.93, 0.06, 12.07], [1.71, 4.97, 12.09], [4.38, 5.3, 13.13], [1.29, 2.34, 13.25], [2.83, 3.95, 13.4], [2.44, 0.52, 13.5], [3.94, 2.08, 13.74], [1.07, 6.94, 13.8], [3.73, 7.33, 14.87], [1.41, 4.28, 15.16], [5.27, 5.83, 14.96], [0.21, 2.54, 15.25], [3.94, 4.17, 15.27], [1.59, 1.06, 15.36], [0.98, 7.06, 16.72], [3.84, 2.01, 16.72], [2.08, 8.78, 17.15], [2.69, 3.9, 17.01], [4.1, 5.43, 17.41], [1.03, 2.68, 17.22], [1.54, 5.04, 18.34], [3.83, 0.15, 18.5], [0.16, 6.47, 18.6], [4.81, 2.0, 18.81], [1.27, 0.26, 18.8], [3.39, 3.38, 18.91], [0.88, 2.97, 20.05], [3.89, 6.02, 20.14], [2.29, 4.43, 20.31], [2.74, 7.82, 20.49], [1.21, 6.23, 20.58], [4.18, 1.33, 20.67], [1.6, 0.94, 21.73], [3.79, 3.97, 21.77], [0.16, 2.34, 21.98], [4.92, 5.78, 22.12], [1.27, 4.17, 22.24], [3.42, 7.16, 22.33], [0.84, 6.88, 23.42], [3.87, 1.91, 23.46], [2.32, 0.31, 23.68], [2.75, 3.74, 23.77], [1.21, 2.13, 23.92], [4.27, 5.09, 24.0], [1.66, 4.84, 25.09], [3.81, 7.81, 25.14], [0.18, 6.21, 25.36], [4.91, 1.71, 25.46], [1.3, 0.1, 25.63], [3.42, 3.06, 25.66], [0.85, 2.8, 26.77], [3.89, 5.76, 26.82], [2.34, 4.17, 27.03], [2.78, 7.6, 27.13], [1.23, 5.99, 27.3], [4.27, 1.03, 27.34], [1.67, 0.72, 28.46], [3.82, 3.72, 28.5], [0.2, 2.11, 28.7], [4.94, 5.55, 28.82], [1.3, 3.93, 28.99], [3.5, 6.97, 29.02], [0.95, 6.55, 30.14], [3.91, 1.67, 30.16], [2.37, 0.06, 30.38], [2.8, 3.49, 30.47], [1.26, 1.9, 30.66], [4.17, 4.98, 30.69], [4.19, 8.96, 3.14], [1.28, 13.82, 3.16], [2.82, 15.41, 3.35], [2.39, 11.98, 3.44], [3.94, 13.6, 3.66], [0.98, 10.52, 3.68], [3.54, 10.97, 4.8], [1.33, 15.86, 4.83], [4.98, 9.53, 5.01], [0.24, 14.04, 5.11], [3.86, 15.65, 5.33], [1.7, 12.65, 5.36], [4.32, 12.98, 6.5], [1.29, 9.98, 6.52], [2.84, 11.6, 6.69], [2.4, 8.16, 6.79], [3.95, 9.77, 7.01], [0.92, 14.72, 7.04], [3.51, 15.02, 8.16], [1.37, 12.04, 8.19], [5.0, 13.65, 8.38], [0.26, 10.22, 8.45], [3.9, 11.81, 8.7], [1.74, 8.83, 8.73], [4.34, 9.13, 9.85], [1.31, 14.09, 9.87], [2.87, 15.71, 10.04], [2.42, 12.27, 10.14], [3.97, 13.88, 10.38], [0.96, 10.88, 10.38], [3.57, 11.21, 11.55], [1.4, 8.19, 11.59], [5.03, 9.81, 11.73], [0.3, 14.32, 11.76], [3.94, 7.96, 12.07], [1.72, 12.88, 12.07], [4.28, 13.35, 13.24], [1.29, 10.29, 13.19], [2.88, 11.86, 13.4], [2.42, 8.42, 13.49], [3.95, 10.0, 13.76], [1.2, 14.81, 13.7], [3.65, 15.44, 15.04], [1.43, 12.13, 15.15], [5.06, 13.95, 15.17], [0.12, 10.47, 15.2], [3.99, 12.12, 15.32], [1.56, 9.08, 15.27], [1.03, 14.68, 16.6], [3.77, 10.0, 16.72], [2.66, 15.9, 16.76], [2.8, 11.99, 17.05], [3.89, 13.81, 17.14], [1.09, 10.54, 17.31], [1.62, 12.94, 18.42], [3.76, 7.97, 18.31], [0.24, 14.33, 18.72], [4.99, 9.87, 18.67], [1.21, 8.33, 18.98], [3.54, 11.36, 18.85], [0.86, 10.95, 20.09], [3.87, 13.95, 20.09], [2.35, 12.32, 20.33], [2.75, 15.78, 20.42], [1.24, 14.14, 20.61], [4.22, 9.2, 20.54], [1.63, 8.91, 21.76], [3.81, 11.89, 21.76], [0.17, 10.32, 22.03], [4.91, 13.74, 22.1], [1.29, 12.12, 22.28], [3.42, 15.11, 22.3], [0.84, 14.82, 23.43], [3.87, 9.85, 23.44], [2.32, 8.26, 23.71], [2.77, 11.69, 23.79], [1.21, 10.09, 23.96], [4.27, 13.05, 23.98], [1.68, 12.79, 25.1], [3.81, 15.75, 25.13], [0.18, 14.15, 25.36], [4.93, 9.64, 25.45], [1.29, 8.03, 25.63], [3.43, 11.0, 25.66], [0.85, 10.74, 26.78], [3.89, 13.71, 26.82], [2.34, 12.11, 27.03], [2.78, 15.54, 27.13], [1.24, 13.93, 27.3], [4.27, 8.97, 27.34], [1.67, 8.67, 28.47], [3.82, 11.66, 28.5], [0.2, 10.06, 28.7], [4.94, 13.49, 28.81], [1.3, 11.88, 28.99], [3.5, 14.92, 29.02], [0.95, 14.5, 30.14], [3.91, 9.62, 30.16], [2.37, 8.01, 30.39], [2.8, 11.43, 30.47], [1.26, 9.84, 30.66], [4.17, 12.92, 30.69], [3.74, 7.04, 16.63]]}, "run_times": ["search for forms and paths on the learned potential PET-MAD (241 atoms): 4,947 s on 16 vCPUs (Intel Xeon).", "r²SCAN relaxations of forms, paths and saddles in the DFT code, 54 runs (241 atoms): 31 to 246 s each on one H100.", "search for forms and paths on the learned potential PET-MAD, 16 runs (241 atoms): 1 to 4,124 s each on 8 vCPUs (AMD EPYC 9755).", "r²SCAN single point, with a search for lower electronic states, in the DFT code, 10 runs (240 to 241 atoms): 27 to 52 s each on one H100.", "HSE06 stresses of the perfect crystal, for its lattice, in the DFT code (12 atoms): 42 s on 16 vCPUs (AMD EPYC).", "HSE06 single point, with a search for lower electronic states, in the DFT code, 5 runs (240 to 241 atoms): 80 to 105 s each on one H100.", "r²SCAN electronic permittivity of the perfect crystal (12 atoms): 29 s on 16 vCPUs (AMD EPYC).", "DD-PBE0 stresses of the perfect crystal, for its lattice, in the DFT code (12 atoms): 34 s on 16 vCPUs (AMD EPYC).", "DD-PBE0 single point, with a search for lower electronic states, in the DFT code, 4 runs (241 atoms): 94 to 134 s each on one H100.", "PBEsol stresses of the perfect crystal, for its lattice, in the DFT code (12 atoms): 10 s on 16 vCPUs (AMD EPYC).", "PBEsol single point, with a search for lower electronic states, in the DFT code, 5 runs (240 to 241 atoms): 17 to 33 s each on one H100.", "DD-PBE0 single point, with a search for lower electronic states, in the DFT code, 2 runs (240 atoms): 86 to 99 s each on one H200.", "r²SCAN band edges of the perfect crystal (12 atoms): 5 s on 16 vCPUs (AMD EPYC).", "HSE06 band edges of the perfect crystal (12 atoms): 14 s on 16 vCPUs (AMD EPYC).", "DD-PBE0 band edges of the perfect crystal (12 atoms): 16 s on 16 vCPUs (AMD EPYC).", "PBEsol band edges of the perfect crystal (12 atoms): 4 s on 16 vCPUs (AMD EPYC).", "r²SCAN relaxations of forms, paths and saddles in the DFT code, 38 runs (241 atoms): 854 to 20,097 s each on 16 vCPUs (AMD EPYC 9755, Intel Xeon 6975P-C, Intel Xeon Platinum 8375C).", "HSE06 single point, with a search for lower electronic states, in the DFT code (240 atoms): 86 s on one H200.", "PBEsol single point, with a search for lower electronic states, in the DFT code (240 atoms): 21 s on one H200."]}